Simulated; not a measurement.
{"formula": "PbBi2Po4", "space_group": "R-3m", "property": "band gap", "method": {"name": "HSE06, without phonons or spin–orbit coupling, but for the values that name the coupling", "program": "dft", "known_error": "In our tests on 27 semiconductors to which it gave under 1 eV, HSE06 missed the measured gap by 0.2 eV on average."}, "notes": ["The change that spin–orbit coupling makes to the gap is from HSE06 made self-consistent with it.", "In our tests on 16 gaps under 4 eV, HSE06 with the coupling was 0.2 eV narrower than measured on average, and it can be 1 eV narrower in an ionic crystal.", "Coordinates of k are in the reciprocal axes of the conventional cell.", "The remaining notes are on the crystal's structure and ground state.", "Nearly all the compounds of Po from which the hull is built are copies of like elements' compounds, so a missing competing phase is likelier than usual."], "caution": "Some of these results are doubtful; see the notes after them.", "values": {"band_gap_eV": 0.25, "gap_type": "direct", "valence_top_at": "zone-boundary point k = (0, 0, 1.5)", "conduction_bottom_at": "zone-boundary point k = (0, 0, 1.5)", "least_direct_gap_eV": 0.25, "band_gap_with_spin_orbit_eV": 0.0}, "structure": {"cell": {"a": 4.545, "c": 42.817}, "sites": [["Pb", "3a", 0, 0, 0], ["Bi", "6c", 0, 0, 0.4276], ["Po", "6c", 0, 0, 0.1353], ["Po", "6c", 0, 0, 0.2871]], "relaxed_in": "r²SCAN+rVV10", "starting_structure": "a guess, made by putting other elements into another crystal's structure, with its cell estimated from like compounds, by learned potentials and a fit to DFT's volumes"}, "ground_state": {"method": "r²SCAN+rVV10", "program": "dft", "energy_above_hull_meV_per_atom": 0, "band_gap_eV": 0.19, "band_gap_with_spin_orbit_eV": 0.0, "magnetic_order": "none"}, "notes_on_the_results": {"notes": ["With the coupling, any gap is under 0.05 eV.", "The remaining notes are on the crystal's structure and ground state.", "Spin–orbit coupling takes the ground state's density of states at the Fermi level from 0.00 to 0.11 per eV per atom."]}, "run_times": {"this_property": ["HSE06 single point with band energies, 8 runs (7 atoms): from 37 s to 1.8 min (both of those: 100 k-points, bands at 3 k-points) on 16 vCPUs, summing to 8.8 min.", "HSE06+SOC single point with band energies (7 atoms, 64 k-points, bands at 2 k-points): 6.3 min on 32 vCPUs (Intel Xeon).", "Together these used 5.7 vCPU-hours."]}}